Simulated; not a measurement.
{"material": "amorphous Si₀.₆La₀.₄O₁.₈ on monolayer WSe₂", "family": "amorphous insulators on monolayer channels", "design": {"channel": "WSe2", "host": "Si", "guest": "La", "share": 0.4, "nitrogen": 0}, "what": "band alignment of amorphous Si₀.₆La₀.₄O₁.₈ and monolayer WSe₂, as the mean of 16 stacks", "method": "A stack is periodic, with one perfect trigonal prismatic sheet of 12 formula units between the two faces of a film of the insulator. The film was melted and quenched alone by the learned potential PET-MAD, with every mass set to 25 u, and four hydrogens on each face, which extra anions balance (two H₂O in an oxide). Restraints kept it within 21 Å, the anions apart, and each hydrogen on an anion near its face. That potential, with D3's dispersion, laid the sheet on the film and set the stack's height. Then r²SCAN+rVV10 relaxed its atoms for up to about eight steps at Γ, and r²SCAN at one other k-point lined up the sheet and the film's middle by the potentials at their atoms. The insulator's edges are medians over 6 cells of the glass alone, which PET-MAD quenched and r²SCAN relaxed. They are from PBE0 with 1/ε∞ of exact exchange, in one snapshot of PET-MAD's zero-point and 300 K vibrations. The sheet is cut from the 2H crystal, as r²SCAN+rVV10 relaxes that. Its edges are the free sheet's in HSE06, each moved as spin–orbit coupling moves r²SCAN's. The code is our DFT code, but for the crystal, the spin–orbit shifts and the glass's ε∞, which are VASP's. The optical permittivity is from r²SCAN in VASP.", "check_against_measurements": {"summary": "This method failed its check, against 20 barriers for holes by photoemission on MoS₂ and WS₂ of one or more layers. A change of insulator was 1.31 eV off (root mean square), where 0.5 was allowed and predicting no change gives 1.28. The values were 1.0 eV off, and the worst, one each of TiO₂ and ZnO, 2.5 eV. Three changes of channel on silica were 0.95 eV off, against 0.57. Six conduction edges by internal photoemission were from 0.4 eV too low to 1.4 eV too high. These figures are from before hydrogen was tethered to the anions in the melt. The channel's gap, which the barrier for electrons subtracts, is unchecked, as are the density, the permittivity and the bonds.", "properties": {}}, "caveats": ["The barriers rest on the dipoles of the film's faces, which the potential and the assumed amount of hydrogen set, and the standard errors leave that out. The potential feels no long-range field, and nothing keeps a film unpolarised. So a stack's barriers are for the film's middle, between faces whose own can differ by 2 eV. An insulator that is grown on a sheet may meet it quite differently, and its screening of the sheet's gap isn't included.", "A stack has a gap if r²SCAN gives it over 0.3 eV at its one k-point. The others are averaged in, and the mean is unsound if they are the majority.", "By our own rule, a cell is partly crystallised if its cations' strongest Bragg peak is over half a perfect crystal's. Glassy ones have 0.15 to 0.4 of it, and some lie between.", "The hybrid's gaps of these glasses can miss those of real films by about 2 eV either way. Silica's is 9.9 eV against a measured 8.9 (Afanas'ev and Stesmans, 2000).", "The quick quench leaves defects in some films, such as molecules of water, or silicon with under four anions."], "against_photoemission": "This very pair wasn't compared. In the check's SiO₂ on multilayer WSe₂, the insulator's conduction edge over the channel's valence edge is 0.41 eV below one group's measured value. This design may miss by another amount.", "percent_of_stacks_with_a_gap": 100.0, "channel_gap_ev": 1.763, "values": {"electron_barrier_ev": 2.546, "hole_barrier_ev": 3.045, "insulator_gap_ev": 7.354, "density_g_cm3": 4.076, "optical_permittivity": 2.962}, "standard_errors_of_sampling": {"electron_barrier_ev": 0.116, "hole_barrier_ev": 0.116, "insulator_gap_ev": 0.047, "density_g_cm3": 0.04, "optical_permittivity": 0.028}, "standard_deviation_between_stacks_ev": 0.378, "with_the_glass_edges_from": {"r2scan": {"electron_barrier_ev": 1.588, "hole_barrier_ev": 1.492}, "hse06": {"electron_barrier_ev": 2.038, "hole_barrier_ev": 2.24}, "dielectric_dependent_pbe0_at_rest": {"electron_barrier_ev": 2.675, "hole_barrier_ev": 3.184}}, "partly_crystallised_but_counted_with_the_rest": {"stacks": "0 of 16", "cells_of_the_glass": "0 of 6"}, "estimate_for_four_sheets": {"how": "No such stack was calculated. Four free sheets' edges are placed by the potentials at their outermost sheet's atoms, in the monolayer's line-up. They are from a 6×6 k-mesh, which can widen the gap by about 0.1 eV.", "electron_barrier_ev": 2.662, "hole_barrier_ev": 3.102, "channel_gap_ev": 1.59}, "definitions": "The barrier for holes is the channel's valence edge less the insulator's, and that for electrons is the insulator's conduction edge less the channel's. By our own rule, the glass's valence edge passes over one filled level for every 20 anions, which in oxides usually puts it 0.2 to 0.7 eV under the highest, and with nitrogen can put it further. Its conduction edge passes over up to as many empty levels that are spread over fewer than ten atoms.", "run_times": ["r²SCAN and HSE06 on the channel in our DFT code, 2 runs (3 to 12 atoms): 24 to 45 s each on 16 vCPUs (AMD EPYC, Intel Xeon).", "melt, quench and vibrations of the glass with PET-MAD, 6 runs (112 atoms): 1,949 to 2,708 s each on 4 vCPUs (AMD EPYC).", "r²SCAN relaxation of the glass in our DFT code, 6 runs (112 atoms): 209 to 543 s each on 16 vCPUs (AMD EPYC).", "levels of the glass in our DFT code, once with HSE06 and twice with dielectric-dependent PBE0, 6 runs (112 atoms): 307 to 638 s each on 16 vCPUs (AMD EPYC).", "melt and quench of the film with PET-MAD, 16 runs (138 atoms): 1,611 to 3,012 s each on 4 vCPUs (AMD EPYC).", "relaxation of the sheet on the film with PET-MAD and D3, 16 runs (174 atoms): 402 to 832 s each on 4 vCPUs (AMD EPYC).", "r²SCAN+rVV10 relaxation of the stack in our DFT code, 16 runs (174 atoms): 75 to 143 s each on 16 vCPUs (AMD EPYC, Intel Xeon)."]}